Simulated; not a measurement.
{"formula": "GdBi3Cr4O12", "space_group": "Pm", "property": "magnetic ground state among collinear orders", "method": {"name": "r²SCAN+U (U = 1 eV on Cr)", "program": "dft", "known_error": "On oxides and halides with a U in our tests, it told rightly whether a magnet has a net moment or is an antiferromagnet in 158 of 184, missed measured ordered moments by 0.3 μB on average, and gave an order to 10 of 11 that really have none. Its competing phases and elements may have used any of our builds. Put on one zero, their energies agreed within 0.13 meV per atom in nine of ten, but about one magnetic run in fifty ended in another state."}, "notes": ["The moments are spins alone, and a site's is that within a sphere whose radius is about 0.4 of its atom's shortest bond.", "A label such as Cr1 counts that element's sites, in the structure's order.", "The values with spin–orbit coupling rest on a further run, with no atom moved and the spins started along c. All the others leave it out.", "In our tests on oxides, the gap in r²SCAN with a U missed measured ones by 0.5 eV on average, and was about as often too wide as too narrow.", "With spin–orbit coupling a gap in r²SCAN+U is usually too narrow, so it needn't be nearer the real one than the gap without."], "caution": "Some of these results are doubtful; see the notes after them.", "structure": {"cell": {"a": 5.383, "b": 7.712, "c": 5.564, "beta": 90.01}, "sites": [["Gd", "1a", -0.0005, 0, -0.0012], ["Bi", "1a", 0.4767, 0, 0.4934], ["Bi", "1b", 0.4962, 0.5, 0.3952], ["Bi", "1b", 0.979, 0.5, 0.8964], ["Cr", "2c", 0.4853, 0.2478, 0.9416], ["Cr", "2c", 0.9858, 0.2485, 0.4426], ["O", "1a", 0.5799, 0, 0.9188], ["O", "1a", 0.8969, 0, 0.413], ["O", "1b", 0.0758, 0.5, 0.4655], ["O", "1b", 0.3969, 0.5, 0.9649], ["O", "2c", 0.183, 0.2022, 0.7412], ["O", "2c", 0.2787, 0.2004, 0.2324], ["O", "2c", 0.6829, 0.2922, 0.6426], ["O", "2c", 0.7881, 0.2897, 0.1432]], "relaxed_in": "r²SCAN+U (U = 1 eV on Cr)", "starting_structure": "a guess, made by putting other elements into another crystal's structure, and relaxing or resizing it with learned potentials"}, "values": {"magnetic_order": "ferrimagnetic", "kind_of_order_is_decided_in_this_method": false, "net_moment_μB_per_formula_unit": 7.0, "magnetisation_T": 0.35, "site_moments_μB": {"Gd": 6.86, "Cr1": [2.4, -2.4], "Cr2": [2.4, -2.4]}, "with_spin_orbit": {"sizes_of_spin_moments_μB": {"Gd": 6.84, "Cr": 2.39}, "net_spin_moment_μB_per_formula_unit": 6.97}, "without_it_on_the_same_k_points": {"sizes_of_spin_moments_μB": {"Gd": 6.86, "Cr": 2.4}, "net_spin_moment_μB_per_formula_unit": 7.0}, "list_of_orders": [{"order": "the ground state's order (spins opposed in all of the Cr1–Cr1 pairs at 3.83 Å, all of the Cr2–Cr2 pairs at 3.84 Å, all of the Cr1–Cr2 pairs at 3.88 Å, all of the Cr2–Cr2 pairs at 3.88 Å and half of the Cr2–Gd pairs at 3.13 Å)", "energy_meV_per_magnetic_atom": -25}, {"order": "spins opposed in none of the Cr1–Cr1 pairs at 3.83 Å, none of the Cr2–Cr2 pairs at 3.84 Å, all of the Cr1–Cr2 pairs at 3.88 Å, all of the Cr2–Cr2 pairs at 3.88 Å and all of the Cr2–Gd pairs at 3.13 Å", "energy_meV_per_magnetic_atom": -22}, {"order": "spins opposed in all of the Cr1–Cr1 pairs at 3.83 Å, all of the Cr2–Cr2 pairs at 3.84 Å, all of the Cr1–Cr2 pairs at 3.88 Å, none of the Cr2–Cr2 pairs at 3.88 Å and half of the Cr2–Gd pairs at 3.13 Å", "energy_meV_per_magnetic_atom": -22}, {"order": "Cr opposed to Gd (spins opposed in none of the Cr1–Cr1 pairs at 3.83 Å, none of the Cr2–Cr2 pairs at 3.84 Å, none of the Cr1–Cr2 pairs at 3.88 Å, none of the Cr2–Cr2 pairs at 3.88 Å and all of the Cr2–Gd pairs at 3.13 Å)", "energy_meV_per_magnetic_atom": -4.8}, {"order": "parallel spins", "energy_meV_per_magnetic_atom": 0}]}, "ground_state": {"method": "r²SCAN+U", "program": "dft", "energy_above_hull_meV_per_atom": 17}, "notes_on_the_results": {"notes": ["By their coarse meshes of k-points, the list's energies can be several meV off.", "The magnetic order is undecided, since most of the net moment is that of Gd spins, alone or in chains or layers, on which the other spins' couplings largely cancel, and no order was obtained that differs only in that these alternate. The values are for the one that ends lowest. Cr spins are opposed in all of the Cr1–Cr1 pairs at 3.82 Å and in all of the Cr2–Cr2 pairs at 3.83 Å. The pairs of Cr spins that O bridges at over 140° are Cr–O–Cr at 3.83 Å (149 to 150°) and 3.87 Å (149 to 152°), all opposed.", "This is the lowest state found from 39 collinear starts. The list's distances and energies, per Gd or Cr atom, are from rougher runs with fewer k-points, on the structure relaxed from parallel spins. With the two compared states relaxed and with the full k-points, this state lies 26 meV per Gd or Cr atom below parallel spins. The list leaves out further states, from −22 up."]}}